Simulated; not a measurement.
{"formula": "Ta5Nb4Ir", "space_group": "P4/mmm", "property": "Mössbauer parameters", "of": {"nucleus": "193Ir"}, "method": {"name": "r²SCAN", "program": "dft", "known_error": "These runs use's own PAW data, which differ from the ground state's."}, "notes": ["Spin–orbit coupling is left out, which can move the gradients at and beside Ta and Ir. In our tests it moved some heavy elements' by next to nothing, and Bi's in Bi₂Se₃ by over half."], "values": {"sites": {"Ir": {"isomer_shift_mm_per_s": 1.46, "quadrupole_splitting_mm_per_s": -4.8, "Vzz_1e21_V_per_m2": -31.2, "asymmetry": 0, "Vzz_axis": "along c"}}}, "structure": {"cell": {"a": 3.282, "c": 16.341}, "sites": [["Ta", "1a", 0, 0, 0], ["Ta", "2g", 0, 0, 0.2055], ["Ta", "2g", 0, 0, 0.4052], ["Nb", "2h", 0.5, 0.5, 0.1016], ["Nb", "2h", 0.5, 0.5, 0.3048], ["Ir", "1d", 0.5, 0.5, 0.5]], "relaxed_in": "r²SCAN", "starting_structure": "a calculated one from the Alexandria database"}, "ground_state": {"method": "r²SCAN", "program": "dft", "energy_above_hull_meV_per_atom": 75, "magnetic_order": "none"}, "notes_on_the_results": {"notes": ["The parameters are for atoms at rest. Velocities are for the γ ray of 73 keV. The splitting has the sign of eQVzz, for the ground level's tabulated quadrupole moment Q of +751 mb (Stone, IAEA, INDC(NDS)-0833, 2021).", "By Löwdin's projections in the DFT code, Ir's d orbitals hold 7.92 electrons, and dxy + dx²−y² − (dxz + dyz)/2 − dz² is +0.02, with z along the axis of Vzz. These counts move charge from anions to cations, so they compare only between sites with like neighbours, and to about 0.03 electron. A positive imbalance makes Vzz more positive, but uneven p orbitals, which aren't counted, often outweigh it.", "The isomer shift is against Ir metal, from the density at the nucleus by a straight line that is fitted to the measured shifts of 7 sites. So few sites make the known error itself unsure, and five of them are complex ions, which we calculated in salts of our own choice."]}, "run_times": {"this_property": ["r²SCAN single point with electric field gradients (10 atoms, 2,352 k-points): 3.0 min on 4 vCPUs (Intel Xeon).", "r²SCAN single point with electric field gradients on a coarser k-mesh as a check (10 atoms, 1,176 k-points): 36 s on 4 vCPUs (Intel Xeon).", "r²SCAN single point (10 atoms, 484 k-points): 17 s on 4 vCPUs (AMD EPYC).", "Together these used 15 vCPU-minutes."]}}